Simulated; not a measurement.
{"formula": "La2ZrS5", "space_group": "Pnma", "property": "relaxed structure and ground state", "method": {"name": "vdW-DF2", "program": "VASP 6.6.1", "in_general": "The crystal is relaxed with density functional theory in VASP, a plane-wave PAW code, using vdW-DF2, a nonlocal van der Waals functional, with spin. DFT starts from a learned potential's guess (PET-MAD or PET-OMat) where that lies near the starting structure, and from the starting structure too where the guess goes far. A few collinear magnetic orders are tried wherever a moment survives, and the relaxation keeps the starting symmetry unless such an order lowers it. All this is at 0 K, for perfectly ordered crystals, without zero-point energy, spin–orbit coupling or a Hubbard U. VASP gives the energies, forces and stresses, and our own optimiser moves the atoms and the cell, with the stress corrected for the finite cutoff."}, "structure": {"cell": {"a": 12.025, "b": 8.331, "c": 7.677}, "sites": [["La", "8d", 0.1748, 0.0004, 0.0409], ["Zr", "4c", 0.0081, 0.25, 0.5724], ["S", "4c", 0.0048, 0.25, 0.9436], ["S", "4c", 0.1854, 0.25, 0.3504], ["S", "4c", 0.2964, 0.25, 0.8297], ["S", "8d", 0.0817, 0.5314, 0.6676]], "relaxed_in": "vdW-DF2", "starting_structure": "a measured one from the Crystallography Open Database", "before_relaxation": {"space_group": "Pnma", "cell": {"a": 11.478, "b": 8.201, "c": 7.38}, "sites": [["La", "8d", 0.1712, 0.0018, 0.0584], ["Zr", "4c", 0.01, 0.25, 0.5709], ["S", "4c", 0.0044, 0.25, 0.9423], ["S", "4c", 0.1931, 0.25, 0.3594], ["S", "4c", 0.2915, 0.25, 0.84], ["S", "8d", 0.0736, 0.5347, 0.6777]]}}, "values": {"volume_Å3_per_atom": 24.03, "density_g_per_cm3": 4.57, "formation_energy_eV_per_atom": -2.178, "band_gap_eV": 1.28, "least_direct_gap_eV": 1.28, "magnetic_order": "none"}, "measured": ["Measured at 100 K: a = 11.478 Å, b = 8.201 Å and c = 7.380 Å (Raw and Ibers, Acta Crystallographica E, 2011; COD 2232987). The relaxed volume is 10.7% larger. In the measured cell, the relaxed fractional coordinates put every atom within 0.14 Å of its measured place."], "notes_on_the_results": {"notes": ["Relaxed La₂ZrS₅: space group Pnma, 32 atoms in the primitive cell, 24.03 Å³ per atom, 4.57 g/cm³", "Neighbours: La has 9 S (8 at 3.01 to 3.16 and 1 at 3.82 Å). Zr has 7 S at 2.61 to 2.85 Å. S1 has 1 Zr at 2.85 Å and 4 La at 3.01 Å. S2 has 1 Zr at 2.73 Å and 4 La (2 at 3.05 and 2 at 3.16 Å). S3 has 1 Zr at 2.65 Å and 4 La (2 at 3.02 and 2 at 3.06 Å). S4 has 2 Zr at 2.61 and 2.81 Å (106° apart) and 3 La (1 at 3.09, 1 at 3.10 and 1 at 3.82 Å).", "Formation energy: −2.178 eV per atom, from double hcp La (space group P6_3/mmc), hcp Zr (space group P6_3/mmc) and orthorhombic S₈ (space group Fddd).", "Magnetism: no moments survive from a start with parallel spins.", "Band gap (vdW-DF2): 1.28 eV, direct, at Γ."]}, "run_times": {"this_calculation": ["The learned potential PET-MAD, first guess at the structure, which DFT may not use (32 atoms): 15 s on 4 vCPUs (AMD EPYC).", "VASP, vdW-DF2 single point, 2 runs (32 atoms): 7.5 min (8 k-points, spin-polarised, light settings) and 11 min (36 k-points) on 32 vCPUs (AMD EPYC).", "The learned potential PET-OMat, finite-difference Hessian to precondition DFT's relaxation (32 atoms): 13 s on 4 vCPUs (AMD EPYC).", "VASP, vdW-DF2 relaxation (32 atoms, 8 k-points, 6 steps): 25 min on 32 vCPUs (AMD EPYC).", "VASP, vdW-DF2 single point with band energies (32 atoms, 18 k-points, bands at 48 k-points): 20 min on 32 vCPUs (AMD EPYC).", "Together these used 33 vCPU-hours."]}}